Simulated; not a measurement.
{"series": "Ir(PF3)* → Ir* + PF3* on IrSi(011)", "what_changes": "the layer that covers the face", "about": "These values are gathered from the members' own records, and the series may have further members that aren't given here. A pair of members is compared in the methods that have both. The methods disagree on it if two put it in opposite orders, each by more than any stated margin, and it's otherwise too close to tell if one is within that margin. Signs are counted likewise. A percentage is null where the mean size is within the margin. Agreement between methods doesn't show that they're right.", "quantities": [{"quantity": "the top above the reactants, in eV", "methods_and_checks": ["Plane-wave PAW DFT. rev-vdW-DF2 made the structures and vibrations, from starts that learned potentials proposed, and r²SCAN+rVV10, optB88-vdW and RPBE are single points on those structures. optB88-vdW is close kin to rev-vdW-DF2, so their agreement shows little. RPBE has no dispersion, so it binds large fragments too weakly, to the slab and to each other. A star marks what is adsorbed. Energies are electronic, with no zero-point energy unless they say so. PET-MAD ran with D3 dispersion. A covered cell keeps its whole layer, and no barrier to getting through that is counted. Against 15 barriers of small molecules on Ru, Rh, Ir and NiAl, derived from measurements (three are those of functionals that match molecular beams, one of them RPBE), the mean absolute error was 0.41 eV (46% of the mean size) in rev-vdW-DF2, 0.50 (55%) in r²SCAN+rVV10, 0.35 (39%) in optB88-vdW and 0.16 (18%) in RPBE. On average rev-vdW-DF2 put the 7 from the gas 0.56 eV (77%) too low, the 5 splittings on the surface 0.29 eV (31%) too low and the 3 recombinations 0.28 eV (22%) too high. In rev-vdW-DF2, 29 differences between them of over 0.2 eV (0.87 on average) were 58% off, and 86% had the right sign. So rev-vdW-DF2 missed our pass mark (0.2 eV and 25%, with differences under 50% off and 85% right in sign). RPBE met it. Trends between faces are barely tested. No measured case had a halogen, a precursor or a large ligand, or was on Mo or a silicide. That check is of clean faces. Among spectators only two values were checked, water's binding among O on Ru and CO's barrier to burning among O on Rh (with 0.44 of a layer, against the measured 0.5), and the mean absolute error was 0.18 eV (20% of the mean size) in rev-vdW-DF2, 0.33 (37%) in r²SCAN+rVV10, 0.18 (21%) in optB88-vdW and 0.27 (30%) in RPBE. These are too few for a pass."], "members": [{"member": "none", "rev-vdW-DF2": 1.81, "r²SCAN+rVV10": 1.99, "optB88-vdW": 1.79, "RPBE": 2.06}, {"member": "P*, 16 in the cell, or 10.2 a nm²", "note": "Its own record lists doubts.", "rev-vdW-DF2": 1.64, "r²SCAN+rVV10": 1.96, "optB88-vdW": 1.59, "RPBE": 1.41}, {"member": "Si*, 26 in the cell, or 16.5 a nm²", "note": "On the lowest proposed path DFT couldn't converge this step's saddle, so the barrier is only an estimate, which may be too high or too low. Its own record lists doubts. ", "rev-vdW-DF2": 1.22, "r²SCAN+rVV10": 1.43, "optB88-vdW": 1.3, "RPBE": 1.06}], "agreement": {"margin": 0.05, "all methods but RPBE": {"on_each_member's_sign": {"agree": 3, "disagree": 0}, "on_each_pair's_order": {"agree": 2, "disagree": 0, "too_close_to_tell": 1}}, "all methods": {"on_each_member's_sign": {"agree": 3, "disagree": 0}, "on_each_pair's_order": {"agree": 2, "disagree": 0, "too_close_to_tell": 1}}, "r²SCAN+rVV10 against rev-vdW-DF2": {"on_each_member's_sign": {"agree": 3, "disagree": 0}, "on_each_pair's_order": {"agree": 2, "disagree": 0, "too_close_to_tell": 1}, "mean_difference": 0.237, "mean_absolute_difference_as_percent_of_the_mean_size": 15.2, "mean_absolute_difference_in_changes_between_members_as_percent_of_their_mean_size": 23.7}, "optB88-vdW against rev-vdW-DF2": {"on_each_member's_sign": {"agree": 3, "disagree": 0}, "on_each_pair's_order": {"agree": 3, "disagree": 0}, "mean_difference": 0.00333, "mean_absolute_difference_as_percent_of_the_mean_size": 3.2, "mean_absolute_difference_in_changes_between_members_as_percent_of_their_mean_size": 22.0}, "RPBE against rev-vdW-DF2": {"on_each_member's_sign": {"agree": 3, "disagree": 0}, "on_each_pair's_order": {"agree": 3, "disagree": 0}, "mean_difference": -0.0467, "mean_absolute_difference_as_percent_of_the_mean_size": 13.7, "mean_absolute_difference_in_changes_between_members_as_percent_of_their_mean_size": 81.4}}}]}